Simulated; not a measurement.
{"formula": "Y2Ir3Si4", "space_group": "Cmce", "property": "optical response and colour of a metal", "method": {"name": "r²SCAN", "program": "dft", "known_error": "In our tests on 21 metals, its reflectance near 633 nm missed the measured one by 4 percentage points in the median, but by 19 to 28 in copper, TiN and AuAl₂, and in an earlier test by 38 in VN."}, "notes": ["The spectrum is that of independent particles, without local fields or spin–orbit coupling. The free electrons' damping isn't calculated, but taken as 0.1 eV. The transitions between bands are smeared by 0.1 eV, and their lifetimes, which would smooth peaks and dips, are left out.", "A reflectance is a flat surface's at normal incidence, and the colour is that of its mirror reflection in daylight. They and ε are means over polarisations. The film is free-standing and has that mean ε, and the sunlight is AM1.5G. The sphere is far smaller than the wavelength, and a value for a range is a mean over photon energy.", "The lowest plasmon is taken as the first energy at which ε₁ rises through zero with an ε₂ under 2, or under 5 if that zero is sharp. The strongest peak of energy loss can lie far higher. Over 8 eV ε₁ often grazes zero, so the plasmon can be many eV wide, and another zero could have counted. Its energy hasn't been tested against measurement."], "structure": {"cell": {"a": 5.58, "b": 14.658, "c": 7.152}, "sites": [["Y", "8f", 0, 0.1065, 0.405], ["Ir", "4a", 0, 0, 0], ["Ir", "8e", 0.25, 0.2714, 0.25], ["Si", "8e", 0.25, 0.4368, 0.25], ["Si", "8f", 0, 0.1813, 0.0243]], "relaxed_in": "r²SCAN", "starting_structure": "a calculated one from the Alexandria database"}, "values": {"unscreened_plasma_energy_of_free_electrons_eV": 3.39, "least_unscreened_plasma_energy_over_polarisations_eV": 3.02, "polarisation_of_plasmon_and_onset": "along c", "lowest_plasmon_eV": 19.06, "interband_onset_eV": null, "reflectance_percent": {"450 nm": 40, "550 nm": 44, "633 nm": 49, "650 nm": 51}, "permittivity_at_633_nm": {"ε1": 0.58, "ε2": 13}, "interband_ε2": {"0.5 eV": 47, "0.75 eV": 39, "1 eV": 29, "1.25 eV": 25, "1.5 eV": 18, "2 eV": 12, "3 eV": 12, "5 eV": 11}, "colour_CIELAB": {"L*": 72, "a*": 1, "b*": 4, "C*": 4}, "sunlight_absorbed_by_an_opaque_piece_percent": 48, "daylight_through_a_10_nm_film_percent": 34, "width_of_hyperbolic_range_eV": 0.0, "absorption_of_a_small_sphere_in_water_um2_per_um3": {"400 to 700 nm": 16, "700 to 1350 nm": 5.9}, "mean_interband_ε2_from_800_to_2500_nm": 31}, "ground_state": {"method": "r²SCAN", "program": "dft", "energy_above_hull_meV_per_atom": 115, "magnetic_order": "none"}, "notes_on_the_results": {"notes": ["The free electrons' plasma energy is 3.39 eV (3.1 along a, 3.0 along b and 4.0 along c). The plasmon is given for light polarised along c, where the crystal conducts best. That polarisation's ε₁ first rises through zero at 2.57 eV, but with an ε₂ of 9.9 that is too damped to count as a plasmon. The lowest zero that is sharp, or has little loss, is the plasmon at 19.06 eV.", "For light polarised along c, the ε₂ of the transitions between bands is already over 1 at 0.3 eV, the lowest energy that is looked at, so no onset is given. A clear window, in which it stays under 1 just above the plasmon, is looked for only where the plasmon lies under 5 eV.", "At 633 nm, by axis, ε is 1.8 + 14i along a, 6.6 + 14i along b and −6.7 + 12i along c. Depending on the polarisation, it reflects 45% along a, 42% along b and 59% along c, a contrast of 17 points.", "The absorption of a small sphere of it in water has no strong, clear peak between 0.5 and 5 eV, but rises to 38 μm² per μm³ by 5 eV. The sphere's plasmon needs ε₁ near −3.5 and a small ε₂.", "From 0.98 eV to 2.56 eV, ε₁ is negative for one polarisation and positive for another, and that is the widest of several such stretches. But to count as hyperbolic it has to be larger in size than ε₂ in both, and no such range is 0.05 eV wide. Within that stretch it comes nearest at 1.48 eV, where ε is 8.8 + 16i along a, 3.8 + 15i along b and −14 + 25i along c."]}, "run_times": {"this_property": ["r²SCAN single point with independent-particle optics (18 atoms, 216 k-points, 108-point k-mesh for the optics, 228 bands, k·p interpolation between the k-points): 1.9 min on 16 vCPUs (Intel Xeon)."]}}